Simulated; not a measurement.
{"formula": "SrCoRuO5", "space_group": "C2/c", "property": "magnetic ordering temperature, exchange couplings and magnons", "method": {"name": "r²SCAN linear response, with a classical Monte Carlo", "program": "The DFT code and UppASD 6.0.2"}, "notes": ["These values belong to the calculated collinear order, which may well not be the real one, and another order would have others.", "The spins are turned slightly, with all the electrons free to relax, and the energy is mapped on E = −Σ J e·e over pairs of unit vectors, so a positive J favours parallel spins.", "The response leaves out the U with which the crystal was relaxed.", "The model leaves out anisotropy, which can hold a collinear order against a small gain.", "The Curie–Weiss temperature is much rougher than an ordering temperature, and can have the wrong sign where couplings compete.", "A coupling's neighbours are the number of such pairs that an atom of its first site has, on average.", "An element's sites are numbered as they come in the structure.", "The remaining notes are on the crystal's structure and ground state.", "r²SCAN+U can choose the wrong magnetic order, or give one to a crystal that really has none."], "caution": "Some of these results are doubtful; see the notes after them.", "structure": {"cell": {"a": 6.588, "b": 9.244, "c": 7.278, "beta": 111.84}, "sites": [["Sr", "4e", 0, 0.3326, 0.25], ["Co", "4e", 0, 0.6835, 0.25], ["Ru", "4a", 0, 0, 0], ["O", "4e", 0, 0.0677, 0.25], ["O", "8f", 0.094, 0.1935, 0.598], ["O", "8f", 0.1954, 0.4408, 0.9267]], "relaxed_in": "r²SCAN+U (U = 2.3 eV on Co)", "starting_structure": "a calculated one from the Alexandria database"}, "values": {"curie_temperature_K": null, "mean_field_temperature_K": null, "curie_weiss_temperature_K": -1010, "model_keeps_the_order": false, "magnon_bandwidth_meV": null, "mean_spins_with_what_they_induce_μB": {"Co": 3.53, "Ru": 2.53}, "chief_couplings": [{"pair": "Co–Ru", "distance_Å": 3.45, "neighbours": 2, "spins": "opposed", "J_meV": -63.3}, {"pair": "Co–Ru", "distance_Å": 3.55, "neighbours": 2, "spins": "opposed", "J_meV": -59.2}, {"pair": "Co–Ru", "distance_Å": 4.64, "neighbours": 2, "spins": "opposed", "J_meV": 4.1}, {"pair": "Co–Ru", "distance_Å": 5.49, "neighbours": 2, "spins": "opposed", "J_meV": 2.5}, {"pair": "Ru–Ru", "distance_Å": 3.64, "neighbours": 2, "spins": "parallel", "J_meV": -68.6}, {"pair": "Ru–Ru", "distance_Å": 7.28, "neighbours": 2, "spins": "parallel", "J_meV": 12.5}, {"pair": "Co–Co", "distance_Å": 4.08, "neighbours": 2, "spins": "parallel", "J_meV": -0.17}, {"pair": "Co–Co", "distance_Å": 6.89, "neighbours": 2, "spins": "parallel", "J_meV": 4.2}]}, "ground_state": {"method": "r²SCAN+U", "program": "dft", "energy_above_hull_meV_per_atom": 37, "magnetic_order": "ferrimagnetic"}, "notes_on_the_results": {"notes": ["In this calculation it is an insulator, with a gap of 0.33 eV. That is judged on a k-mesh, between whose points so narrow a gap may close. The moments on O1 (0.28 μB) and O3 (0.11 μB) count as induced, and not as spins. Induced moments are by Hirshfeld's partitioning.", "All of one atom's couplings add up to: Co +243, Ru +112 meV. In such a sum each counts as positive where it favours this order. The model fades them out between 7 and 14 Å, and each sum is of the faded ones, though the chief couplings are given whole. In the model, parallel spins lie 236 meV per spin above this order, with the structure held.", "Cooled in UppASD, the model ends in a spiral or canted state, 33 meV per spin below this order. That gain is 27.0% of the cooled state's energy. In that state the Co–Ru pairs at 3.45 Å that are opposed in this order have a mean cosine of −0.31, and the Ru–Ru pairs at 3.64 Å that are parallel in this order have a mean cosine of −0.81.", "In a classical Monte Carlo (UppASD) the cooled state orders at 518 K, against 990 K in mean field. Since that state isn't the collinear order that was calculated, neither of its temperatures is given as a value. Couplings from small turns may not hold so far from the calculated order, so they suggest only that turning some spins would lower it. In a ferrimagnet the Curie–Weiss temperature describes only the susceptibility far above the transition, and says little about the transition itself.", "The response is on a k-mesh of 180 points, with a smearing of 0.05 eV.", "With the same couplings, quantum spins that all had one S would have mean-field and Curie–Weiss temperatures (S + 1)/S times as large as these classical ones. But the model's moments differ in size, and if the real spins do too, no such factor holds.", "The remaining notes are on the crystal's structure and ground state.", "The crystal has moments on Ru, which has no U, and in our tests on such compounds the gap in r²SCAN+U was typically a third of HSE06's.", "The ground state leaves out spin–orbit coupling, which is strong on Ru, and can change or remove the moments, and with them the order and any gap."]}, "run_times": {"this_property": ["r²SCAN single point (16 atoms, 84 k-points, spin-polarised, light settings): 33 s on 4 vCPUs (AMD EPYC).", "r²SCAN single point with exchange couplings (16 atoms, 180 k-points, spin-polarised): 3.7 min on 16 vCPUs (Intel Xeon).", "UppASD, classical Heisenberg Monte Carlo temperature scan with the model's ground state (4 spins and 432 couplings per cell, supercells of some thousands of spins): 2.6 min on 2 vCPUs (AMD EPYC).", "Together these used 67 vCPU-minutes."]}}